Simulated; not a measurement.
{"formula": "NaCuCoO4", "space_group": "P2/m", "property": "Bader charges", "method": {"name": "r²SCAN+U (U = 2.3 eV on Co), with Bader's analysis of the density", "program": "our DFT code", "known_error": "In our tests on over 100 crystals, our DFT code's and VASP's mean charges of an element differed by 0.01 e in the median, and by about 0.3 e at most, in perchlorates, where our DFT code's match a calculation with all the electrons."}, "notes": ["Sites are numbered by element in the order of the structure's list, and are given only where an element's atoms differ by 0.05 e or more.", "A Bader charge is not an oxidation state: in a salt it's usually smaller, and in an alloy it also counts how the atoms share the space.", "Our own script averages the atoms' charges, and gives any maximum of the density on a bond between two like atoms of a non-metal or metalloid to those atoms.", "Electrons between the atoms, as in an electride, count as an atom's unless the density has a maximum there.", "The remaining notes are on the crystal's structure and ground state.", "r²SCAN binds monovalent Cu in oxides too weakly against divalent Cu and the metal, by about 0.1 eV for each Cu atom in our test against measurement. So it makes Cu₂O unstable against CuO and Cu, though the real one is stable.", "r²SCAN+U can choose the wrong magnetic order, or give one to a crystal that really has none."], "caution": "The crystal's structure or ground state is in some doubt; see the notes after the results.", "values": {"mean_charges_e": {"Na": 0.89, "Cu": 1.45, "Co": 1.53, "O": -0.97}, "charges_of_unlike_sites_e": {"O1": -0.92, "O2": -1.02}, "mean_basin_volumes_Å3": {"Na": 8.3, "Cu": 7.1, "Co": 7.1, "O": 13.1}}, "structure": {"cell": {"a": 4.853, "b": 2.862, "c": 5.709, "beta": 108.15}, "sites": [["Na", "1a", 0, 0, 0], ["Cu", "1f", 0, 0.5, 0.5], ["Co", "1g", 0.5, 0, 0.5], ["O", "2m", 0.2349, 0, 0.6803], ["O", "2n", 0.2727, 0.5, 0.3159]], "relaxed_in": "r²SCAN+U (U = 2.3 eV on Co)", "starting_structure": "a calculated one, made by putting other elements into a structure from the Materials Project or the Crystallography Open Database and relaxing it with the learned potential PET-OMat"}, "ground_state": {"method": "r²SCAN+U", "program": "our DFT code", "energy_above_hull_meV_per_atom": 70, "magnetic_order": "ferromagnetic"}, "notes_on_the_results": {"notes": ["The remaining notes are on the crystal's structure and ground state.", "One compound that might be among its lowest competing phases, Cu₅Co₁₉O₃₂ (structure by analogy, space group R3m, with 56 atoms in its primitive cell), went uncalculated, so the energy above the hull may be too low.", "The crystal comes out as a metal with its U, which suits insulators: a U favours moments, and an order of charges or orbitals that would open a gap can be missed."]}, "run_times": {"this_property": ["Our DFT code, r²SCAN+U single point with Bader charges (7 atoms, 1,280 k-points, spin-polarised): 47 s on 16 vCPUs (Intel Xeon)."]}}